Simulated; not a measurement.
{"material": "amorphous Mg₀.₇Si₀.₃O₀.₉₅N₀.₂₄ on GaN", "family": "amorphous insulators on GaN and silicon carbide", "design": {"channel": "GaN", "host": "Mg", "guest": "Si", "share": 0.3, "nitrogen": 0.2}, "what": "one periodic stack of amorphous Mg₀.₇Si₀.₃O₀.₉₅N₀.₂₄ and GaN(0001), with two interfaces", "formula": "Ga120Mg44H18N136O67Si19", "method": "Quenched from the melt with the learned potential PET-MAD, and partly relaxed in r²SCAN with the channel's inner planes held. The barriers use this stack's line-up, HSE06 edges for the channel, and dielectric-dependent PBE0 edges for the vibrating glass. The channel is two mirrored halves, whose backs are capped with hydrogen and face each other across a gap.", "check_against_measurements": {"summary": "Barriers for holes were compared with 18 photoemission values from three groups, mostly of simple oxides on GaN. A change of insulator within one group's values was 0.63 eV off, against 1.03 eV for predicting no change, but among the metal oxides alone it was hardly better than predicting no change. Barriers for electrons failed the same check (1.6 eV off, no better than no change), and oxynitrides, the interface's own dipole and the other properties are unchecked.", "properties": {"barrier for holes": {"bar": "missed, with an error in a change of 0.63 eV, where 0.5 was allowed and predicting no change gives 1.03", "least_change_taken_as_resolved": "0.65 eV"}}, "failed": {"barrier for electrons": "an error in a change of 1.63 eV, against a bar of 0.50 and 1.60 for predicting no change"}}, "known_limit": "Against 12 measured cases on GaN and SiC, ten of this method's conduction edges were within about 0.8 eV, as often high as low. MgO's was about 3 eV too low, and that of an oxide of Al and Ti 1.5 eV too high. So a change in the barrier for electrons between insulators was no better than predicting none.", "caveats": ["By our own rule, a cell is partly crystallised if its cations' strongest Bragg peak is over half a perfect crystal's. Glassy ones have 0.15 to 0.4 of it, and some lie between.", "The hybrid's gaps of these glasses can miss those of real films by about 2 eV either way. Silica's is 9.9 eV against a measured 8.9 (Afanas'ev and Stesmans, 2000), and MgO's barriers on GaN are 2.3 eV for holes and 0.1 for electrons, against a measured 1.2 and 2.8 (Supardan and colleagues, 2019)."], "why_null": "On GaN, this method put the conduction edge about 3 eV too low for MgO, and 1.5 eV too high for an oxide of Al and Ti, so it gives no barrier for electrons for insulators like those.", "against_photoemission": "This very pair wasn't compared. In the check's MgO on GaN, the insulator's conduction edge over the channel's valence edge is 2.91 eV below one group's measured value, and the barrier for holes is 1.12 eV above one group's measured value. Nitrogen moves the valence edge, and this design may miss by another amount.", "quench_ps": 13.8, "partly_crystallised": false, "strongest_bragg_peak_of_the_cations": 0.259, "barriers_ev": {"electrons": null, "holes": 0.095}, "r2scan_gap_at_one_k_point_ev": 1.425, "largest_force_left_ev_angstrom": 0.085, "structure_from_learned_potential": {"lattice_angstrom": [[9.567, 5.524, 0.0], [-9.567, 5.524, 0.0], [0.0, 0.0, 47.101]], "sites_fractional": [["Ga", 0.0004, 0.5003, 0.5964], ["Ga", 0.1647, 0.8336, 0.5939], ["Ga", 1.0, 0.0005, 0.5968], ["Ga", 0.1685, 0.3355, 0.5932], ["Ga", 0.337, 0.6694, 0.595], ["Ga", 0.3311, 0.1644, 0.5943], ["Ga", 0.502, 0.5016, 0.5988], ["Ga", 0.6698, 0.833, 0.5961], ["Ga", 0.5047, 0.0026, 0.5943], ["Ga", 0.665, 0.3323, 0.593], ["Ga", 0.8328, 0.6639, 0.5957], ["Ga", 0.8294, 0.1672, 0.5973], ["N", 0.1685, 0.6689, 0.5821], ["N", 0.3346, 0.9987, 0.5822], ["N", 0.1654, 0.1655, 0.5813], ["N", 0.337, 0.5035, 0.5818], ["N", 0.504, 0.8357, 0.5822], ["N", 0.497, 0.3324, 0.5822], ["N", 0.6679, 0.6662, 0.5824], ["N", 0.8346, 0.0017, 0.5829], ["N", 0.6668, 0.1671, 0.5808], ["N", 0.834, 0.4992, 0.582], ["N", 0.9985, 0.833, 0.5821], ["N", 0.9976, 0.3329, 0.5823], ["Ga", 0.1669, 0.6665, 0.5405], ["Ga", 0.3338, 1.0, 0.5402], ["Ga", 0.1659, 0.166, 0.5402], ["Ga", 0.3347, 0.5006, 0.5406], ["Ga", 0.5009, 0.8335, 0.5405], ["Ga", 0.4993, 0.3339, 0.5406], ["Ga", 0.6664, 0.6662, 0.541], ["Ga", 0.8337, 0.0006, 0.5412], ["Ga", 0.6675, 0.1667, 0.5399], ["Ga", 0.8341, 0.5004, 0.5404], ["Ga", 0.9992, 0.8334, 0.5405], ["Ga", 0.9988, 0.3329, 0.5408], ["N", 0.0, 0.5, 0.527], ["N", 0.1667, 0.8333, 0.527], ["N", 0.0, 0.0, 0.527], ["N", 0.1667, 0.3333, 0.527], ["N", 0.3333, 0.6667, 0.527], ["N", 0.3333, 0.1667, 0.527], ["N", 0.5, 0.5, 0.527], ["N", 0.6667, 0.8333, 0.527], ["N", 0.5, 0.0, 0.527], ["N", 0.6667, 0.3333, 0.527], ["N", 0.8333, 0.6667, 0.527], ["N", 0.8333, 0.1667, 0.527], ["Ga", 0.0, 0.5, 0.4854], ["Ga", 0.1667, 0.8333, 0.4854], ["Ga", 0.0, 0.0, 0.4854], ["Ga", 0.1667, 0.3333, 0.4854], ["Ga", 0.3333, 0.6667, 0.4854], ["Ga", 0.3333, 0.1667, 0.4854], ["Ga", 0.5, 0.5, 0.4854], ["Ga", 0.6667, 0.8333, 0.4854], ["Ga", 0.5, 0.0, 0.4854], ["Ga", 0.6667, 0.3333, 0.4854], ["Ga", 0.8333, 0.6667, 0.4854], ["Ga", 0.8333, 0.1667, 0.4854], ["N", 0.1667, 0.6667, 0.4718], ["N", 0.3333, 1.0, 0.4718], ["N", 0.1667, 0.1667, 0.4718], ["N", 0.3333, 0.5, 0.4718], ["N", 0.5, 0.8333, 0.4718], ["N", 0.5, 0.3333, 0.4718], ["N", 0.6667, 0.6667, 0.4718], ["N", 0.8333, 1.0, 0.4718], ["N", 0.6667, 0.1667, 0.4718], ["N", 0.8333, 0.5, 0.4718], ["N", 0.0, 0.8333, 0.4718], ["N", 1.0, 0.3333, 0.4718], ["Ga", 0.1667, 0.6667, 0.4303], ["Ga", 0.3333, 1.0, 0.4303], ["Ga", 0.1667, 0.1667, 0.4303], ["Ga", 0.3333, 0.5, 0.4303], ["Ga", 0.5, 0.8333, 0.4303], ["Ga", 0.5, 0.3333, 0.4303], ["Ga", 0.6667, 0.6667, 0.4303], ["Ga", 0.8333, 1.0, 0.4303], ["Ga", 0.6667, 0.1667, 0.4303], ["Ga", 0.8333, 0.5, 0.4303], ["Ga", 0.0, 0.8333, 0.4303], ["Ga", 1.0, 0.3333, 0.4303], ["N", 0.0, 0.5, 0.4167], ["N", 0.1667, 0.8333, 0.4167], ["N", 0.0, 0.0, 0.4167], ["N", 0.1667, 0.3333, 0.4167], ["N", 0.3333, 0.6667, 0.4167], ["N", 0.3333, 0.1667, 0.4167], ["N", 0.5, 0.5, 0.4167], ["N", 0.6667, 0.8333, 0.4167], ["N", 0.5, 0.0, 0.4167], ["N", 0.6667, 0.3333, 0.4167], ["N", 0.8333, 0.6667, 0.4167], ["N", 0.8333, 0.1667, 0.4167], ["Ga", 0.0, 0.5, 0.3751], ["Ga", 0.1667, 0.8333, 0.3751], ["Ga", 0.0, 0.0, 0.3751], ["Ga", 0.1667, 0.3333, 0.3751], ["Ga", 0.3333, 0.6667, 0.3751], ["Ga", 0.3333, 0.1667, 0.3751], ["Ga", 0.5, 0.5, 0.3751], ["Ga", 0.6667, 0.8333, 0.3751], ["Ga", 0.5, 0.0, 0.3751], ["Ga", 0.6667, 0.3333, 0.3751], ["Ga", 0.8333, 0.6667, 0.3751], ["Ga", 0.8333, 0.1667, 0.3751], ["N", 0.1667, 0.6667, 0.3615], ["N", 0.3333, 1.0, 0.3615], ["N", 0.1667, 0.1667, 0.3615], ["N", 0.3333, 0.5, 0.3615], ["N", 0.5, 0.8333, 0.3615], ["N", 0.5, 0.3333, 0.3615], ["N", 0.6667, 0.6667, 0.3615], ["N", 0.8333, 1.0, 0.3615], ["N", 0.6667, 0.1667, 0.3615], ["N", 0.8333, 0.5, 0.3615], ["N", 0.0, 0.8333, 0.3615], ["N", 1.0, 0.3333, 0.3615], ["H", 0.3333, 1.0, 0.3399], ["H", 0.1667, 0.1667, 0.3399], ["H", 0.3333, 0.5, 0.3399], ["H", 0.5, 0.8333, 0.3399], ["H", 0.6667, 0.6667, 0.3399], ["H", 0.6667, 0.1667, 0.3399], ["H", 0.8333, 0.5, 0.3399], ["H", 0.0, 0.8333, 0.3399], ["H", 1.0, 0.3333, 0.3399], ["Ga", 0.9963, 0.5063, 0.9975], ["Ga", 0.1676, 0.8363, 0.9984], ["Ga", 0.0012, 0.0004, 0.0032], ["Ga", 0.1647, 0.3342, 0.0036], ["Ga", 0.3274, 0.6629, 0.9984], ["Ga", 0.3362, 0.1715, 0.001], ["Ga", 0.4989, 0.5009, 0.0021], ["Ga", 0.6678, 0.8347, 0.0001], ["Ga", 0.5023, 0.0046, 0.9992], ["Ga", 0.6668, 0.3395, 0.9986], ["Ga", 0.8344, 0.6693, 0.001], ["Ga", 0.8353, 0.168, 0.0036], ["N", 0.1663, 0.669, 0.0122], ["N", 0.335, 0.0023, 0.0131], ["N", 0.1665, 0.167, 0.0146], ["N", 0.3325, 0.5031, 0.0148], ["N", 0.4976, 0.8323, 0.011], ["N", 0.5002, 0.3358, 0.0146], ["N", 0.6665, 0.669, 0.0132], ["N", 0.8327, 0.9987, 0.0151], ["N", 0.6674, 0.1701, 0.013], ["N", 0.8331, 0.5032, 0.0146], ["N", 0.0014, 0.8348, 0.014], ["N", 0.9995, 0.3399, 0.0138], ["Ga", 0.1662, 0.6666, 0.0543], ["Ga", 0.3332, 0.9998, 0.0548], ["Ga", 0.1673, 0.1666, 0.0561], ["Ga", 0.3338, 0.5014, 0.0559], ["Ga", 0.4992, 0.8329, 0.0544], ["Ga", 0.5007, 0.3335, 0.0556], ["Ga", 0.6673, 0.6671, 0.0553], ["Ga", 0.833, 0.9993, 0.0563], ["Ga", 0.6659, 0.1676, 0.055], ["Ga", 0.8335, 0.4998, 0.0552], ["Ga", 0.0006, 0.8327, 0.0554], ["Ga", 0.0, 0.3356, 0.0555], ["N", 0.0, 0.5, 0.0687], ["N", 0.1667, 0.8333, 0.0687], ["N", 0.0, 0.0, 0.0687], ["N", 0.1667, 0.3333, 0.0687], ["N", 0.3333, 0.6667, 0.0687], ["N", 0.3333, 0.1667, 0.0687], ["N", 0.5, 0.5, 0.0687], ["N", 0.6667, 0.8333, 0.0687], ["N", 0.5, 0.0, 0.0687], ["N", 0.6667, 0.3333, 0.0687], ["N", 0.8333, 0.6667, 0.0687], ["N", 0.8333, 0.1667, 0.0687], ["Ga", 0.0, 0.5, 0.1103], ["Ga", 0.1667, 0.8333, 0.1103], ["Ga", 0.0, 0.0, 0.1103], ["Ga", 0.1667, 0.3333, 0.1103], ["Ga", 0.3333, 0.6667, 0.1103], ["Ga", 0.3333, 0.1667, 0.1103], ["Ga", 0.5, 0.5, 0.1103], ["Ga", 0.6667, 0.8333, 0.1103], ["Ga", 0.5, 0.0, 0.1103], ["Ga", 0.6667, 0.3333, 0.1103], ["Ga", 0.8333, 0.6667, 0.1103], ["Ga", 0.8333, 0.1667, 0.1103], ["N", 0.1667, 0.6667, 0.1239], ["N", 0.3333, 1.0, 0.1239], ["N", 0.1667, 0.1667, 0.1239], ["N", 0.3333, 0.5, 0.1239], ["N", 0.5, 0.8333, 0.1239], ["N", 0.5, 0.3333, 0.1239], ["N", 0.6667, 0.6667, 0.1239], ["N", 0.8333, 1.0, 0.1239], ["N", 0.6667, 0.1667, 0.1239], ["N", 0.8333, 0.5, 0.1239], ["N", 0.0, 0.8333, 0.1239], ["N", 1.0, 0.3333, 0.1239], ["Ga", 0.1667, 0.6667, 0.1654], ["Ga", 0.3333, 1.0, 0.1654], ["Ga", 0.1667, 0.1667, 0.1654], ["Ga", 0.3333, 0.5, 0.1654], ["Ga", 0.5, 0.8333, 0.1654], ["Ga", 0.5, 0.3333, 0.1654], ["Ga", 0.6667, 0.6667, 0.1654], ["Ga", 0.8333, 1.0, 0.1654], ["Ga", 0.6667, 0.1667, 0.1654], ["Ga", 0.8333, 0.5, 0.1654], ["Ga", 0.0, 0.8333, 0.1654], ["Ga", 1.0, 0.3333, 0.1654], ["N", 0.0, 0.5, 0.179], ["N", 0.1667, 0.8333, 0.179], ["N", 0.0, 0.0, 0.179], ["N", 0.1667, 0.3333, 0.179], ["N", 0.3333, 0.6667, 0.179], ["N", 0.3333, 0.1667, 0.179], ["N", 0.5, 0.5, 0.179], ["N", 0.6667, 0.8333, 0.179], ["N", 0.5, 0.0, 0.179], ["N", 0.6667, 0.3333, 0.179], ["N", 0.8333, 0.6667, 0.179], ["N", 0.8333, 0.1667, 0.179], ["Ga", 0.0, 0.5, 0.2206], ["Ga", 0.1667, 0.8333, 0.2206], ["Ga", 0.0, 0.0, 0.2206], ["Ga", 0.1667, 0.3333, 0.2206], ["Ga", 0.3333, 0.6667, 0.2206], ["Ga", 0.3333, 0.1667, 0.2206], ["Ga", 0.5, 0.5, 0.2206], ["Ga", 0.6667, 0.8333, 0.2206], ["Ga", 0.5, 0.0, 0.2206], ["Ga", 0.6667, 0.3333, 0.2206], ["Ga", 0.8333, 0.6667, 0.2206], ["Ga", 0.8333, 0.1667, 0.2206], ["N", 0.1667, 0.6667, 0.2342], ["N", 0.3333, 1.0, 0.2342], ["N", 0.1667, 0.1667, 0.2342], ["N", 0.3333, 0.5, 0.2342], ["N", 0.5, 0.8333, 0.2342], ["N", 0.5, 0.3333, 0.2342], ["N", 0.6667, 0.6667, 0.2342], ["N", 0.8333, 1.0, 0.2342], ["N", 0.6667, 0.1667, 0.2342], ["N", 0.8333, 0.5, 0.2342], ["N", 0.0, 0.8333, 0.2342], ["N", 1.0, 0.3333, 0.2342], ["H", 0.3333, 1.0, 0.2558], ["H", 0.1667, 0.1667, 0.2558], ["H", 0.3333, 0.5, 0.2558], ["H", 0.5, 0.8333, 0.2558], ["H", 0.6667, 0.6667, 0.2558], ["H", 0.6667, 0.1667, 0.2558], ["H", 0.8333, 0.5, 0.2558], ["H", 0.0, 0.8333, 0.2558], ["H", 1.0, 0.3333, 0.2558], ["O", 0.7799, 0.6445, 0.8067], ["O", 0.7512, 0.2666, 0.8709], ["N", 0.6427, 0.1666, 0.6831], ["Mg", 0.597, 0.9319, 0.7686], ["Mg", 0.1549, 0.8399, 0.7079], ["O", 0.1875, 0.521, 0.8268], ["Si", 0.3238, 0.5014, 0.7533], ["O", 0.8956, 0.3342, 0.7275], ["O", 0.7725, 0.0031, 0.6963], ["Mg", 0.5019, 0.6619, 0.6543], ["Si", 0.1812, 0.3682, 0.6998], ["O", 0.6572, 0.3137, 0.6329], ["O", 0.002, 0.8791, 0.7804], ["N", 0.7729, 0.1157, 0.7712], ["O", 0.2756, 0.306, 0.6874], ["O", 0.4345, 0.1792, 0.7191], ["O", 0.3251, 0.5001, 0.8649], ["Mg", 0.3412, 0.85, 0.6511], ["Mg", 0.3136, 0.0179, 0.9425], ["Si", 0.3172, 0.4759, 0.9506], ["Mg", 0.2695, 0.7825, 0.7674], ["Mg", 0.9205, 0.6795, 0.773], ["O", 0.2104, 0.9133, 0.7479], ["O", 0.4421, 0.0569, 0.9104], ["O", 0.7206, 0.9092, 0.8078], ["Si", 0.1337, 0.9924, 0.7623], ["Mg", 0.9967, 0.1795, 0.6485], ["O", 0.4722, 0.598, 0.8193], ["Si", 0.307, 0.4683, 0.827], ["Mg", 0.0108, 0.8382, 0.938], ["Mg", 0.5746, 0.5561, 0.79], ["Mg", 0.3388, 0.1294, 0.8852], ["O", 0.4985, 0.0194, 0.9599], ["Si", 0.631, 0.8923, 0.7149], ["N", 0.9408, 0.7902, 0.8979], ["Mg", 0.4119, 0.9657, 0.8296], ["Mg", 0.8887, 0.3108, 0.9424], ["Si", 0.323, 0.2893, 0.7967], ["Si", 0.8274, 0.5666, 0.8319], ["Si", 0.6625, 0.1826, 0.6482], ["Si", 0.8517, 0.0095, 0.9506], ["O", 0.0314, 0.1828, 0.8752], ["Si", 0.8367, 0.6327, 0.7057], ["Mg", 0.494, 0.3518, 0.9422], ["Mg", 0.0027, 0.6626, 0.6542], ["Mg", 0.6687, 0.4817, 0.6526], ["O", 0.9747, 0.3672, 0.7776], ["Mg", 0.8895, 0.8724, 0.8129], ["O", 0.3443, 0.6832, 0.6349], ["O", 0.1816, 0.3351, 0.9641], ["O", 0.2506, 0.5361, 0.6878], ["O", 0.7938, 0.5176, 0.9141], ["Mg", 0.3321, 0.3236, 0.6488], ["O", 0.8485, 0.6747, 0.9609], ["O", 0.0315, 0.2851, 0.6835], ["Mg", 0.1214, 0.5785, 0.9266], ["Mg", 0.1718, 0.1734, 0.9433], ["O", 0.2977, 0.138, 0.6346], ["O", 0.8014, 0.6237, 0.7399], ["O", 0.2869, 0.967, 0.8602], ["Mg", 0.0806, 0.827, 0.8618], ["Si", 0.5633, 0.0405, 0.9277], ["O", 0.2384, 0.1334, 0.781], ["O", 0.8173, 0.1683, 0.83], ["O", 0.5209, 0.0186, 0.6353], ["O", 0.8385, 0.6544, 0.6355], ["O", 0.9933, 0.0059, 0.9614], ["O", 0.0776, 0.0488, 0.7357], ["N", 0.6709, 0.3779, 0.9601], ["Mg", 0.2647, 0.6423, 0.8603], ["Mg", 0.0761, 0.2585, 0.7711], ["O", 0.7496, 0.5647, 0.8621], ["O", 0.1663, 0.856, 0.6362], ["O", 0.7147, 0.4803, 0.6929], ["O", 0.4909, 0.551, 0.7508], ["O", 0.8452, 0.0026, 0.9163], ["Mg", 0.6339, 0.6598, 0.7233], ["O", 0.0704, 0.6378, 0.7731], ["O", 0.7132, 0.1806, 0.9221], ["O", 0.467, 0.4989, 0.9628], ["Mg", 0.8329, 0.8158, 0.6532], ["N", 0.2823, 0.2966, 0.8313], ["O", 0.2974, 0.6092, 0.9582], ["N", 0.8114, 0.7621, 0.6941], ["N", 0.1828, 0.3687, 0.735], ["O", 0.1701, 0.3369, 0.6326], ["Si", 0.1579, 0.0003, 0.6484], ["O", 0.2096, 0.6974, 0.8947], ["Mg", 0.1652, 0.3667, 0.889], ["O", 0.0251, 0.525, 0.6349], ["O", 0.7101, 0.867, 0.9606], ["Si", 0.7914, 0.645, 0.8936], ["Mg", 0.2585, 0.155, 0.7111], ["Mg", 0.4688, 0.482, 0.8864], ["Mg", 0.3754, 0.8783, 0.8872], ["Mg", 0.665, 0.3174, 0.9002], ["O", 0.4325, 0.8253, 0.8525], ["O", 0.6995, 0.3107, 0.7576], ["O", 0.6708, 0.8233, 0.6361], ["O", 0.4331, 0.8703, 0.7938], ["Si", 0.8218, 0.0807, 0.8022], ["N", 0.2756, 0.4124, 0.786], ["N", 0.3029, 0.6441, 0.7415], ["O", 0.5439, 0.8989, 0.9138], ["Mg", 0.888, 0.9314, 0.7199], ["Mg", 0.6534, 0.8113, 0.9181], ["O", 0.1776, 0.0584, 0.9132], ["N", 0.5042, 0.4946, 0.6384], ["N", 0.9657, 0.5072, 0.9577], ["Si", 0.7324, 0.2527, 0.8372], ["N", 0.5199, 0.7458, 0.6957], ["Mg", 0.0846, 0.1439, 0.8382], ["Mg", 0.1751, 0.5047, 0.6487], ["Si", 0.347, 0.697, 0.7061], ["N", 0.8027, 0.16, 0.6377], ["O", 0.3381, 0.1865, 0.9617], ["O", 0.0015, 0.9449, 0.847], ["O", 0.1739, 0.9941, 0.6824], ["O", 0.9969, 0.6603, 0.8353], ["Mg", 0.4593, 0.0304, 0.7055], ["Mg", 0.0729, 0.5027, 0.7445], ["Mg", 0.673, 0.9702, 0.6582], ["O", 0.3162, 0.4259, 0.9185], ["O", 0.6995, 0.8489, 0.7413], ["Mg", 0.8738, 0.2033, 0.8889], ["O", 0.8628, 0.1497, 0.9644], ["O", 0.6451, 0.6467, 0.9015], ["O", 0.5499, 0.9606, 0.7304], ["O", 0.4883, 0.3539, 0.7916], ["Mg", 0.6129, 0.288, 0.7933], ["O", 0.9821, 0.111, 0.8016], ["Mg", 0.5205, 0.7914, 0.8215], ["Mg", 0.0262, 0.5147, 0.8076], ["Si", 0.8273, 0.2777, 0.759], ["O", 0.1667, 0.8537, 0.9599], ["Mg", 0.8384, 0.2135, 0.6953], ["O", 0.5728, 0.156, 0.8253], ["Mg", 0.9935, 0.9943, 0.8884], ["Si", 0.8202, 0.5194, 0.9497], ["N", 0.0087, 0.9981, 0.6379], ["N", 0.3119, 0.8187, 0.6928], ["Mg", 0.6311, 0.3079, 0.7166], ["N", 0.7936, 0.4082, 0.8197], ["O", 0.9928, 0.6594, 0.6967], ["O", 0.0192, 0.3746, 0.911], ["O", 0.4892, 0.322, 0.8996]]}, "structure_after_r2scan": {"lattice_angstrom": [[9.567, 5.524, 0.0], [-9.567, 5.524, 0.0], [0.0, 0.0, 47.101]], "sites_fractional": [["Ga", 0.0014, 0.4996, 0.5965], ["Ga", 0.166, 0.833, 0.5942], ["Ga", 0.0015, 0.0002, 0.5971], ["Ga", 0.1702, 0.3356, 0.5932], ["Ga", 0.3373, 0.6685, 0.5956], ["Ga", 0.3321, 0.1635, 0.5945], ["Ga", 0.5034, 0.5017, 0.5991], ["Ga", 0.6704, 0.8326, 0.5966], ["Ga", 0.5059, 0.0023, 0.5946], ["Ga", 0.666, 0.3311, 0.5933], ["Ga", 0.8339, 0.6637, 0.5957], ["Ga", 0.8311, 0.1661, 0.5973], ["N", 0.1693, 0.6685, 0.5822], ["N", 0.3356, 0.9981, 0.5822], ["N", 0.1669, 0.1651, 0.5813], ["N", 0.3383, 0.5036, 0.5818], ["N", 0.5047, 0.835, 0.5824], ["N", 0.4982, 0.3316, 0.5823], ["N", 0.6691, 0.6665, 0.5824], ["N", 0.8357, 0.0006, 0.5829], ["N", 0.6681, 0.1664, 0.5808], ["N", 0.8347, 0.4984, 0.582], ["N", 0.0002, 0.8328, 0.5822], ["N", 0.9991, 0.3326, 0.5822], ["Ga", 0.1671, 0.6665, 0.5407], ["Ga", 0.3339, 0.9999, 0.5404], ["Ga", 0.166, 0.166, 0.5403], ["Ga", 0.335, 0.5009, 0.5408], ["Ga", 0.501, 0.8333, 0.5408], ["Ga", 0.4994, 0.334, 0.5408], ["Ga", 0.6665, 0.6663, 0.5412], ["Ga", 0.8337, 0.0002, 0.5413], ["Ga", 0.6675, 0.1666, 0.54], ["Ga", 0.8341, 0.5003, 0.5406], ["Ga", 0.9993, 0.8334, 0.5407], ["Ga", 0.9991, 0.333, 0.5409], ["N", 0.0, 0.5, 0.527], ["N", 0.1667, 0.8333, 0.527], ["N", 0.0, 0.0, 0.527], ["N", 0.1667, 0.3333, 0.527], ["N", 0.3333, 0.6667, 0.527], ["N", 0.3333, 0.1667, 0.527], ["N", 0.5, 0.5, 0.527], ["N", 0.6667, 0.8333, 0.527], ["N", 0.5, 0.0, 0.527], ["N", 0.6667, 0.3333, 0.527], ["N", 0.8333, 0.6667, 0.527], ["N", 0.8333, 0.1667, 0.527], ["Ga", 0.0, 0.5, 0.4854], ["Ga", 0.1667, 0.8333, 0.4854], ["Ga", 0.0, 0.0, 0.4854], ["Ga", 0.1667, 0.3333, 0.4854], ["Ga", 0.3333, 0.6667, 0.4854], ["Ga", 0.3333, 0.1667, 0.4854], ["Ga", 0.5, 0.5, 0.4854], ["Ga", 0.6667, 0.8333, 0.4854], ["Ga", 0.5, 0.0, 0.4854], ["Ga", 0.6667, 0.3333, 0.4854], ["Ga", 0.8333, 0.6667, 0.4854], ["Ga", 0.8333, 0.1667, 0.4854], ["N", 0.1667, 0.6667, 0.4718], ["N", 0.3333, 1.0, 0.4718], ["N", 0.1667, 0.1667, 0.4718], ["N", 0.3333, 0.5, 0.4718], ["N", 0.5, 0.8333, 0.4718], ["N", 0.5, 0.3333, 0.4718], ["N", 0.6667, 0.6667, 0.4718], ["N", 0.8333, 1.0, 0.4718], ["N", 0.6667, 0.1667, 0.4718], ["N", 0.8333, 0.5, 0.4718], ["N", 0.0, 0.8333, 0.4718], ["N", 1.0, 0.3333, 0.4718], ["Ga", 0.1667, 0.6667, 0.4303], ["Ga", 0.3333, 1.0, 0.4303], ["Ga", 0.1667, 0.1667, 0.4303], ["Ga", 0.3333, 0.5, 0.4303], ["Ga", 0.5, 0.8333, 0.4303], ["Ga", 0.5, 0.3333, 0.4303], ["Ga", 0.6667, 0.6667, 0.4303], ["Ga", 0.8333, 1.0, 0.4303], ["Ga", 0.6667, 0.1667, 0.4303], ["Ga", 0.8333, 0.5, 0.4303], ["Ga", 0.0, 0.8333, 0.4303], ["Ga", 1.0, 0.3333, 0.4303], ["N", 0.0, 0.5, 0.4167], ["N", 0.1667, 0.8333, 0.4167], ["N", 0.0, 0.0, 0.4167], ["N", 0.1667, 0.3333, 0.4167], ["N", 0.3333, 0.6667, 0.4167], ["N", 0.3333, 0.1667, 0.4167], ["N", 0.5, 0.5, 0.4167], ["N", 0.6667, 0.8333, 0.4167], ["N", 0.5, 0.0, 0.4167], ["N", 0.6667, 0.3333, 0.4167], ["N", 0.8333, 0.6667, 0.4167], ["N", 0.8333, 0.1667, 0.4167], ["Ga", 0.0, 0.5, 0.3751], ["Ga", 0.1667, 0.8333, 0.3751], ["Ga", 0.0, 0.0, 0.3751], ["Ga", 0.1667, 0.3333, 0.3751], ["Ga", 0.3333, 0.6667, 0.3751], ["Ga", 0.3333, 0.1667, 0.3751], ["Ga", 0.5, 0.5, 0.3751], ["Ga", 0.6667, 0.8333, 0.3751], ["Ga", 0.5, 0.0, 0.3751], ["Ga", 0.6667, 0.3333, 0.3751], ["Ga", 0.8333, 0.6667, 0.3751], ["Ga", 0.8333, 0.1667, 0.3751], ["N", 0.1667, 0.6667, 0.3615], ["N", 0.3333, 1.0, 0.3615], ["N", 0.1667, 0.1667, 0.3615], ["N", 0.3333, 0.5, 0.3615], ["N", 0.5, 0.8333, 0.3615], ["N", 0.5, 0.3333, 0.3615], ["N", 0.6667, 0.6667, 0.3615], ["N", 0.8333, 1.0, 0.3615], ["N", 0.6667, 0.1667, 0.3615], ["N", 0.8333, 0.5, 0.3615], ["N", 0.0, 0.8333, 0.3615], ["N", 1.0, 0.3333, 0.3615], ["H", 0.3333, 1.0, 0.3399], ["H", 0.1667, 0.1667, 0.3399], ["H", 0.3333, 0.5, 0.3399], ["H", 0.5, 0.8333, 0.3399], ["H", 0.6667, 0.6667, 0.3399], ["H", 0.6667, 0.1667, 0.3399], ["H", 0.8333, 0.5, 0.3399], ["H", 0.0, 0.8333, 0.3399], ["H", 1.0, 0.3333, 0.3399], ["Ga", 0.9937, 0.5026, 0.9968], ["Ga", 0.1662, 0.8342, 0.9982], ["Ga", 0.0002, 0.9985, 0.0027], ["Ga", 0.1626, 0.3317, 0.0036], ["Ga", 0.3252, 0.6604, 0.9979], ["Ga", 0.3346, 0.1699, 0.0006], ["Ga", 0.4972, 0.4993, 0.002], ["Ga", 0.6665, 0.8327, 0.0], ["Ga", 0.5004, 0.0021, 0.9991], ["Ga", 0.6646, 0.3379, 0.998], ["Ga", 0.8335, 0.6671, 0.0003], ["Ga", 0.8341, 0.1653, 0.003], ["N", 0.1642, 0.6662, 0.012], ["N", 0.3338, 0.001, 0.0131], ["N", 0.1651, 0.165, 0.0146], ["N", 0.3306, 0.5013, 0.0148], ["N", 0.496, 0.8298, 0.0111], ["N", 0.4984, 0.3343, 0.0146], ["N", 0.6659, 0.6672, 0.0131], ["N", 0.8318, 0.9969, 0.0151], ["N", 0.6667, 0.1685, 0.0128], ["N", 0.8318, 0.5015, 0.0144], ["N", 1.0, 0.8328, 0.0138], ["N", 0.9977, 0.3373, 0.0137], ["Ga", 0.1659, 0.6662, 0.0539], ["Ga", 0.3331, 0.9998, 0.0546], ["Ga", 0.1672, 0.1664, 0.0559], ["Ga", 0.3335, 0.5012, 0.0557], ["Ga", 0.4988, 0.8325, 0.0541], ["Ga", 0.5005, 0.3333, 0.0553], ["Ga", 0.6673, 0.6668, 0.055], ["Ga", 0.8331, 0.9993, 0.0561], ["Ga", 0.6659, 0.1676, 0.0546], ["Ga", 0.8334, 0.4998, 0.0548], ["Ga", 0.0003, 0.8325, 0.0552], ["Ga", 0.9996, 0.3354, 0.0552], ["N", 0.0, 0.5, 0.0687], ["N", 0.1667, 0.8333, 0.0687], ["N", 0.0, 0.0, 0.0687], ["N", 0.1667, 0.3333, 0.0687], ["N", 0.3333, 0.6667, 0.0687], ["N", 0.3333, 0.1667, 0.0687], ["N", 0.5, 0.5, 0.0687], ["N", 0.6667, 0.8333, 0.0687], ["N", 0.5, 0.0, 0.0687], ["N", 0.6667, 0.3333, 0.0687], ["N", 0.8333, 0.6667, 0.0687], ["N", 0.8333, 0.1667, 0.0687], ["Ga", 0.0, 0.5, 0.1103], ["Ga", 0.1667, 0.8333, 0.1103], ["Ga", 0.0, 0.0, 0.1103], ["Ga", 0.1667, 0.3333, 0.1103], ["Ga", 0.3333, 0.6667, 0.1103], ["Ga", 0.3333, 0.1667, 0.1103], ["Ga", 0.5, 0.5, 0.1103], ["Ga", 0.6667, 0.8333, 0.1103], ["Ga", 0.5, 0.0, 0.1103], ["Ga", 0.6667, 0.3333, 0.1103], ["Ga", 0.8333, 0.6667, 0.1103], ["Ga", 0.8333, 0.1667, 0.1103], ["N", 0.1667, 0.6667, 0.1239], ["N", 0.3333, 1.0, 0.1239], ["N", 0.1667, 0.1667, 0.1239], ["N", 0.3333, 0.5, 0.1239], ["N", 0.5, 0.8333, 0.1239], ["N", 0.5, 0.3333, 0.1239], ["N", 0.6667, 0.6667, 0.1239], ["N", 0.8333, 1.0, 0.1239], ["N", 0.6667, 0.1667, 0.1239], ["N", 0.8333, 0.5, 0.1239], ["N", 0.0, 0.8333, 0.1239], ["N", 1.0, 0.3333, 0.1239], ["Ga", 0.1667, 0.6667, 0.1654], ["Ga", 0.3333, 1.0, 0.1654], ["Ga", 0.1667, 0.1667, 0.1654], ["Ga", 0.3333, 0.5, 0.1654], ["Ga", 0.5, 0.8333, 0.1654], ["Ga", 0.5, 0.3333, 0.1654], ["Ga", 0.6667, 0.6667, 0.1654], ["Ga", 0.8333, 1.0, 0.1654], ["Ga", 0.6667, 0.1667, 0.1654], ["Ga", 0.8333, 0.5, 0.1654], ["Ga", 0.0, 0.8333, 0.1654], ["Ga", 1.0, 0.3333, 0.1654], ["N", 0.0, 0.5, 0.179], ["N", 0.1667, 0.8333, 0.179], ["N", 0.0, 0.0, 0.179], ["N", 0.1667, 0.3333, 0.179], ["N", 0.3333, 0.6667, 0.179], ["N", 0.3333, 0.1667, 0.179], ["N", 0.5, 0.5, 0.179], ["N", 0.6667, 0.8333, 0.179], ["N", 0.5, 0.0, 0.179], ["N", 0.6667, 0.3333, 0.179], ["N", 0.8333, 0.6667, 0.179], ["N", 0.8333, 0.1667, 0.179], ["Ga", 0.0, 0.5, 0.2206], ["Ga", 0.1667, 0.8333, 0.2206], ["Ga", 0.0, 0.0, 0.2206], ["Ga", 0.1667, 0.3333, 0.2206], ["Ga", 0.3333, 0.6667, 0.2206], ["Ga", 0.3333, 0.1667, 0.2206], ["Ga", 0.5, 0.5, 0.2206], ["Ga", 0.6667, 0.8333, 0.2206], ["Ga", 0.5, 0.0, 0.2206], ["Ga", 0.6667, 0.3333, 0.2206], ["Ga", 0.8333, 0.6667, 0.2206], ["Ga", 0.8333, 0.1667, 0.2206], ["N", 0.1667, 0.6667, 0.2342], ["N", 0.3333, 1.0, 0.2342], ["N", 0.1667, 0.1667, 0.2342], ["N", 0.3333, 0.5, 0.2342], ["N", 0.5, 0.8333, 0.2342], ["N", 0.5, 0.3333, 0.2342], ["N", 0.6667, 0.6667, 0.2342], ["N", 0.8333, 1.0, 0.2342], ["N", 0.6667, 0.1667, 0.2342], ["N", 0.8333, 0.5, 0.2342], ["N", 0.0, 0.8333, 0.2342], ["N", 1.0, 0.3333, 0.2342], ["H", 0.3333, 1.0, 0.2558], ["H", 0.1667, 0.1667, 0.2558], ["H", 0.3333, 0.5, 0.2558], ["H", 0.5, 0.8333, 0.2558], ["H", 0.6667, 0.6667, 0.2558], ["H", 0.6667, 0.1667, 0.2558], ["H", 0.8333, 0.5, 0.2558], ["H", 0.0, 0.8333, 0.2558], ["H", 1.0, 0.3333, 0.2558], ["O", 0.7833, 0.6389, 0.8066], ["O", 0.7487, 0.2717, 0.8722], ["N", 0.6497, 0.1645, 0.683], ["Mg", 0.6004, 0.9343, 0.7699], ["Mg", 0.1629, 0.8379, 0.7085], ["O", 0.1926, 0.5178, 0.8266], ["Si", 0.3338, 0.5022, 0.7538], ["O", 0.9025, 0.3201, 0.7292], ["O", 0.7897, 0.01, 0.6968], ["Mg", 0.5008, 0.66, 0.6554], ["Si", 0.1919, 0.374, 0.7], ["O", 0.6604, 0.3122, 0.633], ["O", 0.0024, 0.8764, 0.7801], ["N", 0.7573, 0.1248, 0.7777], ["O", 0.2717, 0.2973, 0.687], ["O", 0.4426, 0.1812, 0.719], ["O", 0.3283, 0.4979, 0.8653], ["Mg", 0.3448, 0.8496, 0.6518], ["Mg", 0.3115, 0.0158, 0.9422], ["Si", 0.312, 0.4704, 0.9506], ["Mg", 0.2733, 0.7789, 0.7682], ["Mg", 0.9248, 0.6757, 0.7731], ["O", 0.2152, 0.9118, 0.7486], ["O", 0.4429, 0.0531, 0.9105], ["O", 0.7242, 0.9089, 0.8094], ["Si", 0.1382, 0.9906, 0.7631], ["Mg", 0.0019, 0.1814, 0.6491], ["O", 0.4777, 0.5948, 0.8199], ["Si", 0.3121, 0.4653, 0.827], ["Mg", 0.0131, 0.8378, 0.9371], ["Mg", 0.5794, 0.5496, 0.7909], ["Mg", 0.3367, 0.1229, 0.8849], ["O", 0.4938, 0.0128, 0.9602], ["Si", 0.648, 0.9017, 0.716], ["N", 0.9401, 0.7828, 0.8975], ["Mg", 0.4134, 0.9611, 0.8303], ["Mg", 0.8922, 0.3022, 0.9408], ["Si", 0.3302, 0.2857, 0.7977], ["Si", 0.829, 0.5599, 0.8318], ["Si", 0.666, 0.1806, 0.6482], ["Si", 0.8511, 0.0032, 0.9504], ["O", 0.036, 0.1771, 0.875], ["Si", 0.8454, 0.6326, 0.7058], ["Mg", 0.4881, 0.3524, 0.9414], ["Mg", 0.0032, 0.661, 0.6544], ["Mg", 0.6718, 0.4808, 0.6527], ["O", 0.9841, 0.3664, 0.7782], ["Mg", 0.8885, 0.8659, 0.8129], ["O", 0.3434, 0.6813, 0.6352], ["O", 0.1762, 0.3304, 0.9643], ["O", 0.2756, 0.5424, 0.6877], ["O", 0.7909, 0.5103, 0.9139], ["Mg", 0.3343, 0.3226, 0.6488], ["O", 0.85, 0.6712, 0.9605], ["O", 0.0442, 0.3087, 0.6821], ["Mg", 0.1129, 0.5722, 0.9249], ["Mg", 0.172, 0.1739, 0.9417], ["O", 0.2997, 0.1368, 0.6346], ["O", 0.8083, 0.6233, 0.7397], ["O", 0.2867, 0.9608, 0.8604], ["Mg", 0.0808, 0.8193, 0.8618], ["Si", 0.561, 0.033, 0.9282], ["O", 0.2409, 0.1276, 0.7828], ["O", 0.8168, 0.1616, 0.8351], ["O", 0.5234, 0.0187, 0.6351], ["O", 0.8407, 0.6542, 0.6353], ["O", 0.9936, 0.0025, 0.9615], ["O", 0.0881, 0.0525, 0.7364], ["N", 0.6637, 0.3767, 0.9598], ["Mg", 0.2672, 0.6384, 0.8603], ["Mg", 0.0856, 0.2601, 0.772], ["O", 0.7487, 0.5596, 0.8615], ["O", 0.1683, 0.8552, 0.6362], ["O", 0.7263, 0.4803, 0.6923], ["O", 0.5009, 0.552, 0.7513], ["O", 0.8453, 0.9932, 0.9164], ["Mg", 0.6485, 0.6666, 0.7251], ["O", 0.0749, 0.6342, 0.7731], ["O", 0.7103, 0.1726, 0.923], ["O", 0.4623, 0.4968, 0.9631], ["Mg", 0.8354, 0.8152, 0.6535], ["N", 0.2886, 0.2949, 0.8321], ["O", 0.2924, 0.6037, 0.958], ["N", 0.8227, 0.7635, 0.6942], ["N", 0.192, 0.3721, 0.7351], ["O", 0.1738, 0.3371, 0.6322], ["Si", 0.1609, 0.9992, 0.6488], ["O", 0.2081, 0.6934, 0.8942], ["Mg", 0.1686, 0.3615, 0.8883], ["O", 0.0273, 0.5246, 0.6348], ["O", 0.7093, 0.8621, 0.9609], ["Si", 0.7905, 0.6377, 0.8931], ["Mg", 0.2652, 0.1539, 0.7115], ["Mg", 0.4725, 0.4748, 0.8843], ["Mg", 0.375, 0.8737, 0.8874], ["Mg", 0.6575, 0.3064, 0.9023], ["O", 0.4347, 0.821, 0.8531], ["O", 0.7142, 0.3256, 0.7571], ["O", 0.672, 0.8225, 0.6364], ["O", 0.4347, 0.8661, 0.7945], ["Si", 0.8214, 0.082, 0.8055], ["N", 0.2851, 0.4101, 0.7864], ["N", 0.3149, 0.6468, 0.7422], ["O", 0.5413, 0.8908, 0.9146], ["Mg", 0.9016, 0.9335, 0.7199], ["Mg", 0.6539, 0.8051, 0.9177], ["O", 0.1751, 0.0484, 0.9136], ["N", 0.5073, 0.4951, 0.6385], ["N", 0.9596, 0.4966, 0.9572], ["Si", 0.7309, 0.2505, 0.8386], ["N", 0.5359, 0.7564, 0.6965], ["Mg", 0.0904, 0.1386, 0.8379], ["Mg", 0.1722, 0.4994, 0.6505], ["Si", 0.3622, 0.7025, 0.7072], ["N", 0.8066, 0.1582, 0.6375], ["O", 0.335, 0.1844, 0.9615], ["O", 0.004, 0.9393, 0.8465], ["O", 0.1785, 0.9918, 0.6826], ["O", 0.9985, 0.6536, 0.8352], ["Mg", 0.4698, 0.0324, 0.7062], ["Mg", 0.081, 0.4988, 0.745], ["Mg", 0.6784, 0.9697, 0.6597], ["O", 0.3114, 0.4109, 0.9193], ["O", 0.7163, 0.8581, 0.7424], ["Mg", 0.8786, 0.206, 0.8845], ["O", 0.8628, 0.144, 0.9642], ["O", 0.6436, 0.6386, 0.9013], ["O", 0.5688, 0.9724, 0.7312], ["O", 0.4946, 0.3468, 0.792], ["Mg", 0.6166, 0.2752, 0.7926], ["O", 0.9819, 0.1146, 0.8022], ["Mg", 0.5237, 0.7877, 0.8222], ["Mg", 0.0308, 0.5124, 0.808], ["Si", 0.8323, 0.2795, 0.7609], ["O", 0.166, 0.8513, 0.9599], ["Mg", 0.8468, 0.2185, 0.6951], ["O", 0.5725, 0.1515, 0.8267], ["Mg", 0.9907, 0.9856, 0.8877], ["Si", 0.8163, 0.5137, 0.9492], ["N", 0.0121, 0.9984, 0.6382], ["N", 0.3228, 0.821, 0.6937], ["Mg", 0.6392, 0.3113, 0.7171], ["N", 0.7965, 0.4016, 0.8197], ["O", 0.0014, 0.6574, 0.6969], ["O", 0.0201, 0.371, 0.9092], ["O", 0.4846, 0.3146, 0.8995]]}, "definitions": "The barrier for holes is the channel's valence edge less the insulator's, and that for electrons is the insulator's conduction edge less the channel's. By our own rule, the glass's valence edge passes over one filled level for every 20 anions, which in oxides usually puts it 0.2 to 0.7 eV under the highest, and with nitrogen can put it further. Its conduction edge passes over up to as many empty levels that are spread over fewer than ten atoms.", "run_times": ["r²SCAN and HSE06 on the channel's crystal (4 atoms): 11 s on 16 vCPUs (Intel Xeon).", "melt, quench and vibrations of the glass with PET-MAD, 6 runs (131 atoms): 1,173 to 3,138 s each on 4 vCPUs (AMD EPYC, Intel Xeon).", "r²SCAN relaxation of the glass in the DFT code, 6 runs (131 atoms): 105 to 505 s each on 16 vCPUs (AMD EPYC, Intel Xeon).", "levels of the glass in the DFT code, once with HSE06 and twice with dielectric-dependent PBE0, 6 runs (131 atoms): 278 to 562 s each on 16 vCPUs (AMD EPYC, Intel Xeon).", "melt and quench of the insulator on the channel with PET-MAD, 10 runs (314 atoms): 866 to 1,285 s each on 16 vCPUs (AMD EPYC, Intel Xeon).", "r²SCAN relaxation of the stack in the DFT code, 10 runs (404 atoms): 358 to 999 s each on 16 vCPUs (AMD EPYC, Intel Xeon)."]}